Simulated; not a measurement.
{"formula": "CsBi3Se5", "space_group": "Pnma", "property": "relaxed structure and ground state", "method": {"name": "PBE+D3", "program": "dft", "in_general": "The crystal is relaxed with density functional theory in a plane-wave PAW code, using PBE+D3, with spin. That is PBE, a GGA functional, with the D3(BJ) correction for dispersion forces. DFT starts from a learned potential's guess (PET-MAD or PET-OMat) where that lies near the starting structure, and from the starting structure too where the guess goes far. A few collinear magnetic orders are tried wherever a moment survives, and the relaxation keeps the starting symmetry unless such an order lowers it. All this is at 0 K, for perfectly ordered crystals, without zero-point energy, spin–orbit coupling or a Hubbard U.", "caveats": ["Spin–orbit coupling, which is left out, may narrow or close this gap. In our tests on 266 insulators with bismuth, pooled over methods from PBE and r²SCAN to hybrids and G₀W₀, it took 0.45 eV off the gap in the median, and up to 1.7."]}, "values": {"volume_Å3_per_atom": 32.17, "density_g_per_cm3": 6.62, "formation_energy_eV_per_atom": -0.597, "band_gap_eV": 1.0, "least_direct_gap_eV": 1.1, "magnetic_order": "none"}, "structure": {"cell": {"a": 22.529, "b": 4.145, "c": 12.404}, "sites": [["Cs", "4c", 0.2125, 0.25, 0.0111], ["Bi", "4c", 0.0251, 0.25, 0.1369], ["Bi", "4c", 0.1237, 0.25, 0.6968], ["Bi", "4c", 0.4259, 0.25, 0.9082], ["Se", "4c", 0.0631, 0.25, 0.9151], ["Se", "4c", 0.1561, 0.25, 0.472], ["Se", "4c", 0.2993, 0.25, 0.2544], ["Se", "4c", 0.3867, 0.25, 0.6944], ["Se", "4c", 0.4795, 0.25, 0.1389]], "relaxed_in": "PBE+D3", "starting_structure": "a measured one from the Crystallography Open Database", "before_relaxation": {"space_group": "Pnma", "cell": {"a": 22.74, "b": 4.171, "c": 12.472}, "sites": [["Cs", "4c", 0.212, 0.25, 0.0115], ["Bi", "4c", 0.0238, 0.25, 0.1366], ["Bi", "4c", 0.1237, 0.25, 0.6937], ["Bi", "4c", 0.4255, 0.25, 0.9062], ["Se", "4c", 0.0633, 0.25, 0.9154], ["Se", "4c", 0.1561, 0.25, 0.4714], ["Se", "4c", 0.3011, 0.25, 0.2526], ["Se", "4c", 0.388, 0.25, 0.6942], ["Se", "4c", 0.4808, 0.25, 0.139]]}}, "measured": ["Measured at an unlisted temperature: a = 22.740 Å, b = 4.171 Å and c = 12.472 Å (Kim et al., Chemical Communications, 2006; COD 7100873). The relaxed volume is 2.1% smaller. In the measured cell, the relaxed fractional coordinates put every atom within 0.05 Å of its measured place."], "notes_on_the_results": {"notes": ["Relaxed CsBi₃Se₅: space group Pnma, 36 atoms in the primitive cell, 32.17 Å³ per atom, 6.62 g/cm³", "Neighbours: Cs has 8 Se at 3.57 to 3.81 Å. Bi1 and Bi3 have 6 Se at 2.79 to 3.11 Å [BiSe₆ octahedron, uneven bonds, angles 85 to 93°]. Bi2 has 6 Se at 2.80 to 3.20 Å [BiSe₆ octahedron, uneven bonds, angles 81 to 96°]. Se1 has 4 Bi (1 at 2.88, 2 at 2.94 and 1 at 3.03 Å) and 1 Cs at 3.57 Å. Se2 and Se4 have 3 Bi at 2.79 to 2.96 Å and 2 Cs at 3.65 to 3.80 Å. Se3 has 2 Bi at 2.80 Å (96° apart) and 3 Cs (1 at 3.60 and 2 at 3.81 Å). Se5 has 6 Bi at 2.96 to 3.20 Å.", "Formation energy: −0.597 eV per atom, from bcc Cs (space group Im-3m), rhombohedral Bi (space group R-3m) and trigonal Se (space group P3_121).", "Magnetism: no moments survive from a start with parallel spins.", "Band gap (PBE+D3): 1.00 eV, indirect, from a point near k = (0, 0.17, 0.22) to the zone-boundary point k = (0, 0, 0.5). At their nearest, the two edges' k-points lie 0.29 Å⁻¹ apart. The least direct gap is 1.10 eV, at a point near k = (0, 0, 0.46). Spin–orbit coupling, which is left out, may narrow or close this gap. In our tests on 266 insulators with bismuth, pooled over methods from PBE and r²SCAN to hybrids and G₀W₀, it took 0.45 eV off the gap in the median, and up to 1.7. Here k is in the reciprocal axes of the conventional cell."]}, "run_times": {"this_calculation": ["The learned potential PET-MAD, first guess at the structure, which DFT may not use (36 atoms): 13 s on 4 vCPUs (AMD EPYC).", "PBE+D3 single point (36 atoms, 10 k-points, spin-polarised): 75 s on 4 vCPUs (AMD EPYC).", "PBE+D3 single point (36 atoms, 42 k-points): 23 s on 16 vCPUs (AMD EPYC).", "PBE+D3 relaxation (36 atoms, 10 k-points, 6 steps): 21 s on 16 vCPUs (AMD EPYC).", "PBE+D3 single point with band energies, 5 runs (36 atoms, 10 k-points): from 16 s (bands at 8 k-points) to 33 s (bands at 42 k-points) on 16 vCPUs (AMD EPYC), summing to 2.2 min.", "s-dftd3, D3 dispersion energies at several volumes (36 atoms): 2 s on 4 vCPUs (AMD EPYC).", "Together these used 53 vCPU-minutes."]}}